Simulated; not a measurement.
{"formula": "Rb3Y2(BO3)3", "space_group": "Pna2_1", "property": "spin–orbit splittings at the band edges", "method": {"name": "r²SCAN with spin–orbit coupling", "program": "dft", "known_error": "In our tests on 11 semiconductors with no atom heavier than tellurium, r²SCAN's split-off energies were typically 5% under the measured ones (in Carrier and Wei, arXiv:cond-mat/0403409), while its gaps are usually too narrow, and its spin splittings have had only one test against measurement (Sakano et al., arXiv:1205.3005)."}, "notes": ["The bands, and so the gap, were made self-consistent with spin–orbit coupling, with no atom moved.", "Coordinates of k are in the reciprocal axes of the conventional cell.", "The remaining notes are on the crystal's structure and ground state.", "The gap in r²SCAN is typically 20 to 30% too narrow, by our tests."], "values": {"r²SCAN_gap_without_the_coupling_eV": 4.92, "r²SCAN_gap_with_the_coupling_eV": 4.92, "valence_top_at": "zone-boundary point k = (0, 0.5, 0.5)", "conduction_bottom_at": "Γ", "valence_spin_splitting_meV": 0, "conduction_spin_splitting_meV": 0, "conduction_spin_splitting_coefficient_α_eV_Å": "under 0.05"}, "structure": {"cell": {"a": 8.701, "b": 9.59, "c": 12.225}, "sites": [["Rb", "4a", 0.0948, 0.1955, 0], ["Rb", "4a", 0.147, 0.3581, 0.3499], ["Rb", "4a", 0.2044, 0.5332, 0.0133], ["Y", "4a", 0.0096, 0.0083, 0.2623], ["Y", "4a", 0.1432, 0.3863, 0.6948], ["B", "4a", 0.0358, 0.848, 0.0285], ["B", "4a", 0.1361, 0.675, 0.6859], ["B", "4a", 0.1686, 0.6964, 0.305], ["O", "4a", 0.0244, 0.9045, 0.9253], ["O", "4a", 0.0392, 0.2726, 0.5554], ["O", "4a", 0.0385, 0.6212, 0.3203], ["O", "4a", 0.0443, 0.5875, 0.6257], ["O", "4a", 0.1174, 0.8179, 0.6839], ["O", "4a", 0.1204, 0.9183, 0.107], ["O", "4a", 0.1738, 0.8377, 0.3325], ["O", "4a", 0.197, 0.1413, 0.7596], ["O", "4a", 0.2476, 0.6103, 0.7514]], "relaxed_in": "r²SCAN", "starting_structure": "a measured one from the Crystallography Open Database"}, "ground_state": {"method": "r²SCAN", "program": "dft", "energy_above_hull_meV_per_atom": 0, "magnetic_order": "none"}, "notes_on_the_results": {"notes": ["Without the coupling, neither edge is a threefold level that lies clear of the other bands, so no split-off energy is given.", "Spins at the valence edge: the band's two branches lie within 1 meV of each other. At the zone-boundary point k = (0, 0.5, 0.5) the level is fourfold, or nearly, so no one linear coefficient describes it.", "Spins at the conduction edge: the band's two branches lie within 1 meV of each other. Near Γ they have no splitting that is linear in k, or one with a coefficient under 0.05 eV Å."]}, "run_times": {"this_property": ["r²SCAN+SOC single point with band energies (68 atoms, 12 k-points, with a search for the band edges over many further k-points): 12 min on 16 vCPUs (AMD EPYC)."]}}